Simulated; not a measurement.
{"formula": "Sr2GaGeN", "space_group": "P2_1/m", "property": "point defect", "of": {"defect": "Li on Sr's site", "site": ["Sr", "2e", 0.2016, 0.25, 0.9661]}, "method": {"name": "DD-RSH-CAM supercell at one k-point, with the atoms held where r²SCAN left them after a search in PBEsol, and corrected for its size", "program": "VASP 6.6.1, with our DFT code for the band gap and the permittivities, and pydefect 0.10.1 for the correction", "known_error": "Four deep acceptors' levels were 0.4 to 1.2 eV deeper than measured."}, "notes": ["Charges from +1 to −1 were calculated, in a supercell of 50 atoms whose images lie 10.1 Å apart. There, at one mean-value k-point, away from Γ, VASP relaxed twelve defect structures with PBEsol, and then, with r²SCAN, the best at each charge that the defect held. A relaxation stops, often at its first step in the second functional, once it is predicted to gain under 4 meV more in the first or 8 meV in the second, and that gain is counted. One that runs out of steps may have up to 50 meV left. The size correction (after Kumagai and Oba) uses a static permittivity of 15 to 29 by axis. Of two sites it is on the one that is lowest at a charge of −1, by 0.06 eV in PBEsol. Its other charges were started only there, and on another site its levels may differ.", "Only the nearest neighbours are listed, so longer bonds may be left out.", "A shallow level's depth isn't the hybrid's own, since the model takes its mass and permittivity from the study in r²SCAN."], "caution": "Some of these results are doubtful; see the notes after them.", "values": {"host_band_gap_eV": 0.51, "stable_charges": [0, -1], "transition_levels": [{"charges": "0/-1", "above_valence_band_eV": 0.0, "below_conduction_band_eV": 0.51, "kind": "shallow acceptor"}]}, "structure": {"cell": {"a": 6.915, "b": 4.065, "c": 8.772, "beta": 108.63}, "sites": [["Sr", "2e", 0.1871, 0.25, 0.3776], ["Sr", "2e", 0.2016, 0.25, 0.9661], ["Ga", "2e", 0.5351, 0.25, 0.7533], ["Ge", "2e", 0.6747, 0.25, 0.2987], ["N", "2e", 0.8224, 0.25, 0.8293]], "relaxed_in": "r²SCAN", "starting_structure": "a calculated one from the Materials Project"}, "ground_state": {"method": "r²SCAN", "program": "our DFT code", "energy_above_hull_meV_per_atom": 0, "magnetic_order": "none"}, "notes_on_the_results": {"notes": ["VASP then ran DD-RSH-CAM on two of the defect's structures and on the perfect cell, with the atoms held. Those are the states that were stable in r²SCAN or might become so, and the hybrid hasn't tested any other charge. The valence-band top is the perfect cell's highest level, moved by r²SCAN's step from its k-point to the true top, and the gap of 0.5 eV is DD-RSH-CAM's by our DFT code. DD-RSH-CAM's share of exact exchange falls from 100% at short range to 9% at long range, which is the inverse of the crystal's electronic permittivity, and is half way between at 0.4 Å.", "As the Fermi level rises through the gap, the defect's charge goes from 0 to −1. (0/−1) is shallow: no deeper state of its hole was found, and a hydrogen-like model with a calculated band mass of 0.22 free-electron masses binds it by under 0.01 eV. No positive state was found to be stable in the gap.", "Counting from the valence-band top, the study from r²SCAN's energies, in HSE06's gap of 0.5 eV, has (0/−1) shallow, under 0.01 eV from the valence-band top by a hydrogen-like model.", "At a charge of −1, it has 3 N at 2.08 to 2.76 Å, where Sr had 3 N at 2.51 to 2.75 Å and 2 Ge at 3.39 Å (of which 2 Ge are now 3.73 to 3.78 Å away), and lies 0.5 Å off the site.", "In DD-RSH-CAM some of the charge is in a band at a charge of 0, so that state is left out.", "These further numbers aren't settled. A state at a charge of 0 isn't counted, since some of the charge is in a band. If it is counted, then by DD-RSH-CAM's own states, at 0 and −1, (0/−1) lies 0.14 eV inside the valence band. The energy of so spread a hole depends on the cell. At its one k-point, the perfect crystal's highest filled level lies 0.50 eV below the valence-band top, and the hole gains up to 0.16 eV by exchange with itself.", "The remaining notes are on the crystal's structure and ground state.", "In r²SCAN, a gap as narrow as this crystal's is often half the real one, or less."]}, "run_times": {"this_property": ["Our DFT code, r²SCAN DFPT permittivity and Born charges with their ground state (10 atoms, 96 k-points, 672-point k-mesh for the density and further k-points of its own for the field's response): 3.5 min on 16 vCPUs (AMD EPYC).", "Our DFT code, RPA@r²SCAN dielectric matrix at one q-point with its ground state (10 atoms, 2 k-points, 975 empty bands, 150 eV screening cutoff): 18 s on 16 vCPUs (AMD EPYC).", "Our DFT code, DD-RSH-CAM single point (10 atoms, 72 k-points): 1.8 min on 16 vCPUs (AMD EPYC).", "Our DFT code, DD-RSH-CAM's screened stand-in single point with band energies (10 atoms, 72 k-points, bands at 3 k-points): 2.3 min on 16 vCPUs (AMD EPYC).", "Our DFT code, r²SCAN single point (10 atoms, 36 k-points): 8 s on 4 vCPUs (AMD EPYC).", "Our DFT code, HSE06 single point with band energies (10 atoms, 72 k-points, bands at 3 k-points): 1.8 min on 16 vCPUs (AMD EPYC).", "Our DFT code, r²SCAN single point with band energies (10 atoms, 96 k-points, bands at 4 k-points): 13 s on 4 vCPUs (AMD EPYC).", "Our DFT code, r²SCAN DFPT Γ-point phonons, permittivity and Born charges with their ground state (10 atoms, 96 k-points, 672-point k-mesh for the density and further k-points of its own for the field's response): 3.1 min on 16 vCPUs (AMD EPYC).", "pydefect, finite-size charge corrections, 12 runs: 2 to 5 s each on 4 vCPUs, summing to 30 s.", "Its runs, timed or not, include those on the perfect crystal, and the semilocal search for the defect's structures."]}}